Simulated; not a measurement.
{"property": "core-level binding energies and their shifts (XPS)", "surface": "bare Rh(111)", "species": "What this step leaves on the surface.", "step": "Dissociative adsorption, on bare Rh(111): MoCl₅ dissociates at its bond to Cl", "equation": "MoCl₅ → MoCl₄* + Cl*", "notation": "A star marks what is bound to the surface.", "molecules": ["MoCl₅, molybdenum pentachloride"], "structure_from": "r²SCAN+rVV10 in our DFT code relaxed it, after a search with a learned potential. In that functional the step's energy is -5.44 eV, where a negative one is downhill. That doesn't show that the step occurs, and the product may have lower forms.", "series": ["Core levels after a step on several surfaces: MoCl₅ dissociates at its bond to Cl, changing the surface", "Core levels after a step on bare Rh(111): MCl₅ dissociates at its bond to Cl, changing the central atom M", "Core levels after a step on bare Rh(111): a precursor of Mo dissociates at its bond to Cl, changing the rest of the precursor", "Core levels after a step on bare Rh(111): MoCl₅ loses one Cl after another, the first as it arrives from the gas, changing the number of ligands already lost"], "slab": "The slab was cut from the bulk crystal, with 4 atomic layers. The lowest 2 are held at the bulk's places. Here its cell has 64 Rh, Mo and 5 Cl in all, on 0.99 nm², which makes 1.01 of the added species per nm².", "definition": "A binding energy is the energy that takes one electron out of that atom's core shell, with the other electrons relaxed and the nuclei held, as in the main line of an X-ray photoelectron spectrum (XPS). It counts from the Fermi level. For a shift from a gas, the clean face's work function is added. A shift is this line less the other, so that a positive one is a higher binding energy. Its initial-state part is the change in the depth of the shell's Kohn–Sham level without a hole, and its final-state part is the rest, which is negative where the hole is better screened. Satellites, multiplets and vibrations are left out.", "method": "Plane-wave PAW DFT in VASP 6.6.1, in r²SCAN, RPBE and PBEsol, all on that one structure, with a cutoff of 450 eV, real-space projectors, Gaussian smearing of 0.15 eV, a Γ-centred 3×3 mesh, and the Coulomb kernel cut off across the vacuum. The PAW files are Rh, Mo_sv and Cl_GW. Each energy is the difference of two self-consistent total energies, with and without the hole (ΔSCF). The hole is spherical and has no spin, and the rest of the core is frozen. The runs are spin-polarised, with a free moment. The electron goes to the Fermi level. Our own classical correction, for a charge and its mirror image with the calculated dipole, takes out the repulsion of the hole's periodic images. Charges are Bader's, from critic2, and count the hole's own. They're only a rough guide to a shift, since a hole makes its atom's basin swell, and the border between two atoms of one element moves easily. So a species' gain of Bader electrons overstates what the hole draws from the slab, most of all where its atom is bonded to the surface. A bond here is a distance within about 0.4 Å of the sum of two covalent radii.", "scale": "The calculation gives only differences, so each functional is made to match one measured line of each element, which no shift depends on: Mo 3d5/2 at 227.9 eV from the Fermi level in molybdenum (as given by the X-Ray Data Booklet); Cl 2p3/2 at 207.39 eV in HCl gas (as given by Beach, 1985); Rh 3d5/2 at 307.2 eV from the Fermi level in rhodium (as given by the X-Ray Data Booklet).", "known_errors": "Our lab check was on faces of metals, clean and with atoms or small molecules. r²SCAN missed 19 measured shifts of the substrate's own top atoms by 0.07 eV on average, or 20% of their mean size (RPBE by 0.06 eV and PBEsol by 0.06 eV), and by 0.1 at most, and had the right sign in 15 of the 15 of 0.2 eV or more. It missed 34 binding energies by 0.20 eV on average, or 0.05% (RPBE by 0.26 eV and PBEsol by 0.27 eV), and by 0.7 at most. In a change of those from one species or surface to another it missed by 0.29 eV, or 23% of the changes' mean size. That met our own marks. It had no case like this one, with such a species on this sort of substrate, so these values' errors may be larger. A transition metal's own line in a compound is less sure: r²SCAN missed 6 measured shifts of Ti, Cr, Fe and Co between gases by 0.45 eV on average, or 18% (HSE06 by 0.30 eV). The scale of Mo is set in a metallic crystal, and carries over to other materials less well. On such scales r²SCAN's binding energies of gases were off from measurements by -0.1 to +0.1 eV for Sn, -1.2 to -0.3 eV for Ti, -1.1 to -0.3 eV for Cr, +0.3 to +0.4 eV for Fe and +0.2 to +0.9 eV for Co (at most 0.3%), and no other element was tested. A distance between such a line and another element's has that error too, and shifts between like compounds should be surer. On the molecules by which we chose the PAW files, r²SCAN's shifts differed on average from those of all-electron PySCF, whose whole core relaxes, by 0.17 eV for Mo (3%; 4 molecules; 0.04 eV in the final-state part alone) and 0.09 eV for Cl (3%; 7 molecules; 0.03 eV in the final-state part alone). No all-electron calculation has tested the frozen core of Rh. In tests on Al, Cu or Ru, a line moved by 0.02 eV on average and 0.07 at most with the holes twice as far apart, at the same coverage (6 holes, in PBEsol); by 0.01 eV on average and 0.02 at most with a finer k-mesh (6 holes, in PBEsol); by 0.04 eV on average and 0.14 at most with a cutoff of 600 eV and exact projectors (6 holes, in r²SCAN). At the top of a tall species the holes' distance moved one by 0.11 eV. No thicker slab of a metal was tested. No shift of a surface species from a free molecule was checked against measurements, and such a one also has the error of the face's vacuum level. The lines are for this coverage, and include the field of the species in the other cells. In three PBEsol tests outside metals, a quarter of the coverage moved a line by 0.14 to 0.37 eV, or 14 to 27% of the species' change to the vacuum level. A line also depends on its structure: bonds 0.02 Å shorter moved one molecule's Hf 4f by 0.22 eV.", "substrate": {"about": "Its own lines are of a hole in a supercell of 64 atoms of the bulk crystal, at the slab's calculated lattice. The scales' crystals have lattices of their own, so even a pure metal's line can differ a little from the one that sets its scale.", "binding_energy_eV": {"Rh 3d5/2": {"r²SCAN": 307.22, "RPBE": 307.22, "PBEsol": 307.22}}, "clean_face's_work_function_eV": {"r²SCAN": 5.14, "RPBE": 4.97, "PBEsol": 5.29}, "work_function_with_the_species_in_r²SCAN_eV": 4.99}, "lines": [{"line": "Mo 3d5/2", "atom": "Mo1", "which_is": "Mo in Cl4Mo, bonded to 4 Cl, and to 3 Rh of the surface", "atoms_like_it_with_itself": 1, "bond_lengths_ang": {"Cl": [2.39, 2.4, 2.49, 2.49], "surface Rh": [2.3, 2.8, 2.8]}, "height_over_the_clean_face's_outermost_heavy_atom_ang": 2.0, "doubt": "The atom has a moment, so its measured line is split by the hole's spin, and this is only about the mean of those parts. In r²SCAN the moments change much with the hole, so that value may include a change of magnetic state.", "binding_energy_eV": {"r²SCAN": 228.42, "RPBE": 228.39, "PBEsol": 228.37}, "shifts": [{"from": "free Mo(CO)6's Mo bonded to 6 C", "eV": {"r²SCAN": -1.29, "RPBE": -1.35, "PBEsol": -1.13}, "initial-state_part_in_r²SCAN_eV": 1.85, "final-state_part_in_r²SCAN_eV": -3.14}], "in_r²SCAN": {"bader_charge_without_and_with_the_hole_e": [1.39, 1.06], "species'_gain_of_bader_electrons_with_the_hole": 1.17, "moment_without_and_with_the_hole_muB": [1.18, 1.76], "correction_for_the_hole's_images_already_included_eV": 0.0}}, {"line": "Cl 2p3/2", "atom": "Cl2", "which_is": "Cl, bonded to 3 Rh of the surface", "atoms_like_it_with_itself": 1, "bond_lengths_ang": {"surface Rh": [2.43, 2.44, 2.44]}, "height_over_the_clean_face's_outermost_heavy_atom_ang": 1.9, "binding_energy_eV": {"r²SCAN": 198.5, "RPBE": 198.58, "PBEsol": 198.65}, "shifts": [{"from": "free HCl's Cl bonded to H", "eV": {"r²SCAN": -3.76, "RPBE": -3.84, "PBEsol": -3.45}, "initial-state_part_in_r²SCAN_eV": 0.9, "final-state_part_in_r²SCAN_eV": -4.66}], "in_r²SCAN": {"bader_charge_without_and_with_the_hole_e": [-0.4, 0.0], "species'_gain_of_bader_electrons_with_the_hole": 0.68, "correction_for_the_hole's_images_already_included_eV": 0.0}}, {"line": "Cl 2p3/2", "atom": "Cl3", "which_is": "Cl in Cl4Mo, bonded to Mo, and to 2 Rh of the surface", "atoms_like_it_with_itself": 2, "bond_lengths_ang": {"Mo": [2.49], "surface Rh": [2.57, 2.62]}, "height_over_the_clean_face's_outermost_heavy_atom_ang": 2.2, "binding_energy_eV": {"r²SCAN": 198.58, "RPBE": 198.64, "PBEsol": 198.69}, "shifts": [{"from": "free HCl's Cl bonded to H", "eV": {"r²SCAN": -3.67, "RPBE": -3.79, "PBEsol": -3.41}, "initial-state_part_in_r²SCAN_eV": 0.81, "final-state_part_in_r²SCAN_eV": -4.48}], "in_r²SCAN": {"bader_charge_without_and_with_the_hole_e": [-0.51, -0.04], "species'_gain_of_bader_electrons_with_the_hole": 0.69, "correction_for_the_hole's_images_already_included_eV": -0.01}}, {"line": "Cl 2p3/2", "atom": "Cl4", "which_is": "Cl in Cl4Mo, bonded to Mo, and to Rh of the surface", "atoms_like_it_with_itself": 2, "bond_lengths_ang": {"Mo": [2.4], "surface Rh": [2.41]}, "height_over_the_clean_face's_outermost_heavy_atom_ang": 2.6, "binding_energy_eV": {"r²SCAN": 198.39, "RPBE": 198.45, "PBEsol": 198.49}, "shifts": [{"from": "free HCl's Cl bonded to H", "eV": {"r²SCAN": -3.86, "RPBE": -3.97, "PBEsol": -3.62}, "initial-state_part_in_r²SCAN_eV": 0.48, "final-state_part_in_r²SCAN_eV": -4.34}], "in_r²SCAN": {"bader_charge_without_and_with_the_hole_e": [-0.49, -0.01], "species'_gain_of_bader_electrons_with_the_hole": 0.74, "correction_for_the_hole's_images_already_included_eV": -0.01}}, {"line": "Rh 3d5/2", "atom": "Rh5", "which_is": "surface Rh bonded to 9 Rh, and to Cl and Mo of the species", "atoms_like_it_with_itself": 2, "bond_lengths_ang": {"Rh": "2.65 to 2.82", "species Cl": [2.41], "species Mo": [2.8]}, "height_over_the_clean_face's_outermost_heavy_atom_ang": 0.2, "binding_energy_eV": {"r²SCAN": 306.97, "RPBE": 306.97, "PBEsol": 306.98}, "shifts": [{"from": "the substrate's own line", "eV": {"r²SCAN": -0.25, "RPBE": -0.25, "PBEsol": -0.24}, "initial-state_part_in_r²SCAN_eV": -0.32, "final-state_part_in_r²SCAN_eV": 0.07}], "in_r²SCAN": {"bader_charge_without_and_with_the_hole_e": [0.04, -0.08], "correction_for_the_hole's_images_already_included_eV": 0.0}}, {"line": "Rh 3d5/2", "atom": "Rh6", "which_is": "surface Rh bonded to 9 Rh, and to Cl of the species", "atoms_like_it_with_itself": 7, "bond_lengths_ang": {"Rh": "2.65 to 2.72", "species Cl": [2.62]}, "height_over_the_clean_face's_outermost_heavy_atom_ang": 0.1, "binding_energy_eV": {"r²SCAN": 306.86, "RPBE": 306.86, "PBEsol": 306.87}, "shifts": [{"from": "the substrate's own line", "eV": {"r²SCAN": -0.36, "RPBE": -0.36, "PBEsol": -0.35}, "initial-state_part_in_r²SCAN_eV": -0.42, "final-state_part_in_r²SCAN_eV": 0.06}], "in_r²SCAN": {"bader_charge_without_and_with_the_hole_e": [0.05, -0.07], "range_of_the_like_atoms'_initial-state_shifts_from_this_one_eV": [-0.14, 0.06], "correction_for_the_hole's_images_already_included_eV": 0.0}}, {"line": "Rh 3d5/2", "atom": "Rh7", "which_is": "surface Rh bonded to 9 Rh, and to Mo of the species", "atoms_like_it_with_itself": 1, "bond_lengths_ang": {"Rh": "2.58 to 2.74", "species Mo": [2.3]}, "height_over_the_clean_face's_outermost_heavy_atom_ang": -0.1, "binding_energy_eV": {"r²SCAN": 307.3, "RPBE": 307.31, "PBEsol": 307.29}, "shifts": [{"from": "the substrate's own line", "eV": {"r²SCAN": 0.08, "RPBE": 0.09, "PBEsol": 0.08}, "initial-state_part_in_r²SCAN_eV": -0.13, "final-state_part_in_r²SCAN_eV": 0.21}], "in_r²SCAN": {"bader_charge_without_and_with_the_hole_e": [-0.09, -0.21], "correction_for_the_hole's_images_already_included_eV": 0.0}}], "agreement_of_the_functionals": {"shifts_whose_sign_they_agree_on": 6, "shifts_whose_sign_they_disagree_on": 0, "other_shifts_within_0.1_eV_of_zero_in_one_or_more": 1, "their_mean_span": "0.20 eV, or 10% of the shifts' mean size"}, "clean_face's_top_atoms'_binding_energies_in_r²SCAN_eV": ["Rh bonded to 9 Rh, 0.0 Å deep: 306.79", "Rh bonded to 12 Rh, 2.2 Å deep: 307.41"], "structure": {"about": "In Å, with z along the outward normal. The atoms with lines are numbered, and the rest of the species and the slab's nearest atoms follow.", "cell_ang": [[10.714, 0.0, 0.0], [-5.357, 9.279, 0.0], [0.0, 0.0, 20.0]], "atoms": ["Mo1 0.00 0.00 0.00", "Cl2 -5.36 0.74 -0.17", "Cl3 1.77 -1.74 0.20", "Cl4 1.66 1.65 0.51", "Rh5 1.36 1.56 -1.88", "Rh6 -1.35 -3.12 -2.00", "Rh7 0.00 -0.80 -2.16", "Cl -1.66 1.65 0.51", "Cl -1.76 -1.75 0.20", "Rh -1.36 1.56 -1.88", "Rh -5.36 -0.84 -2.02", "Rh -6.70 1.56 -2.03", "Rh -4.01 1.56 -2.03", "Rh -2.70 -0.82 -2.02", "Rh 2.70 -0.82 -2.02", "Rh 0.00 -2.35 -4.23", "Rh -1.35 -0.01 -4.22", "Rh 1.35 -0.01 -4.23", "Rh 1.35 -3.12 -2.00", "Rh 2.67 3.86 -2.05", "Rh 0.00 -5.40 -2.05", "Rh -1.34 -4.64 -4.18", "Rh -2.67 -2.34 -4.21", "Rh -4.03 -3.14 -2.06", "Rh 0.00 3.87 -2.05", "Rh 0.00 2.27 -4.15", "Rh 2.69 2.29 -4.17", "Rh -1.32 6.14 -2.06", "Rh -2.67 3.85 -2.05"]}, "run_times": ["the ground state of a slab in VASP, in PBEsol and then RPBE and then r²SCAN (70 atoms): 6,104 s on 16 vCPUs (AMD EPYC).", "a core hole of a slab in VASP, in PBEsol and then RPBE and then r²SCAN, 7 runs (70 atoms): 3,376 to 6,438 s each on 16 vCPUs (AMD EPYC, Intel Xeon)."]}